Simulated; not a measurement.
{"formula": "Sc2Co3Sn", "space_group": "P6_3/mmc", "property": "magnetic ground state among collinear orders", "method": {"name": "r²SCAN", "program": "dft", "known_error": "On metals of V to Ni other than oxides and halides in our tests, it told rightly whether a magnet has a net moment or is an antiferromagnet in 82 of 96, made strong magnets' net moments 14% too large on average, and gave moments to 13 of 22 that have no magnetic order. Its competing phases and elements may have used any of our builds. Put on one zero, their energies agreed within 0.13 meV per atom in nine of ten, but about one magnetic run in fifty ended in another state."}, "notes": ["The moments are spins alone, and a site's is that within a sphere whose radius is about 0.4 of its atom's shortest bond.", "The values with spin–orbit coupling rest on a further run, with no atom moved and the spins started along c. All the others leave it out.", "The polarisation is averaged over about 0.1 eV.", "Moments that are too large can reverse the polarisation's sign, as they do in iron.", "r²SCAN puts the magnetic metals Cr, Fe and Co too low in energy beside many of their compounds, so one that has been made can seem unstable, most of all where that element is among its competing phases.", "In our tests r²SCAN made most magnetic metals' net moments too large, a few by over half. A weak moment can be several times too large, and even a large one may not be real."], "caution": "Some of these results are doubtful; see the notes after them.", "values": {"magnetic_order": "ferromagnetic", "kind_of_order_is_decided_in_this_method": true, "net_moment_μB_per_formula_unit": 3.61, "magnetisation_T": 0.44, "site_moments_μB": {"Sc": -0.35, "Co": 1.71}, "spin_polarisation_at_fermi_level_percent": 0, "with_spin_orbit": {"sizes_of_spin_moments_μB": {"Sc": 0.36, "Co": 1.69}, "net_spin_moment_μB_per_formula_unit": 3.52}, "without_it_on_the_same_k_points": {"sizes_of_spin_moments_μB": {"Sc": 0.36, "Co": 1.69}, "net_spin_moment_μB_per_formula_unit": 3.52}, "list_of_orders": [{"order": "parallel spins", "energy_meV_per_magnetic_atom": 0}, {"order": "spins opposed in none of the Co–Co pairs at 2.35 Å, none at 2.74 Å and half at 4.53 Å", "energy_meV_per_magnetic_atom": 9.8}, {"order": "spins opposed in none of the Co–Co pairs at 2.35 Å, none at 2.74 Å and all at 4.53 Å", "energy_meV_per_magnetic_atom": 16.1}, {"order": "spins opposed in none of the Co–Co pairs at 2.35 Å, 2/3 at 2.74 Å and 2/3 at 4.53 Å", "energy_meV_per_magnetic_atom": 67}]}, "structure": {"cell": {"a": 5.09, "c": 8.49}, "sites": [["Sc", "4f", "1/3", "2/3", 0.0741], ["Co", "6h", 0.8207, 0.6414, 0.25], ["Sn", "2a", 0, 0, 0]], "relaxed_in": "r²SCAN", "starting_structure": "a guess, made by putting other elements into another crystal's structure, and relaxing or resizing it with learned potentials"}, "ground_state": {"method": "r²SCAN", "program": "dft", "energy_above_hull_meV_per_atom": 41}, "notes_on_the_results": {"notes": ["By their coarse meshes of k-points, the list's energies can be several meV off.", "The opposed moments on Sc are too small to count in the order's name, and over 0.5 μB they would make it ferrimagnetic.", "This is the lowest state found from 11 collinear starts. The list's distances and energies, per Co, are from rougher runs with fewer k-points, on the structure relaxed from parallel spins. With the two compared states relaxed and with the full k-points, the best other state lies 10.1 meV per Co higher. The list leaves out further states, from +71 up."]}}